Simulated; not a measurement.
{"film": "amorphous Ga₂O₃", "defect": "one added H", "method": "Plane-wave PAW DFT in VASP 6.6.1, with the potentials In_d, Ga_d_GW, Zn, O and H, at 450 eV, in a periodic amorphous cell of about 72 metal atoms, made self-consistent at the one k-point (¼, ¼, ¼). Each run begins with a rough one in PBEsol, which in a charged cell gives a BRMIX warning, as it starts from neutral atoms. Every run is a single point at a structure that r²SCAN relaxed in our DFT code, in a cell that a learned potential had quenched. A defect's structure is a minimum from a search about one site. It needn't be the lowest there, nor its charge the stable one. The cell has one defect for about 100 O, and a uniform background cancels any charge. Its O are matched to the perfect film's by the least movement, which also names any vacant site, and a distance from the defect is from the nearest of that site and its H. r²SCAN and LAK are meta-GGAs, and HSE06 is a screened hybrid. A shift is a core electron's binding energy, as XPS sees it, less its element's mean in the perfect cell. An initial-state shift has no hole, and is that of the depth of r²SCAN's 1s level, for the metals too. A shift with the hole comes from the cost in total energy of taking an electron from one atom's O 1s, In 3d, Ga 2p or Zn 2p shell and out of the cell, while the valence electrons relax, without spin, and the atoms and the other core electrons are held. That cost less the 1s level's depth is set against its mean over eight O, or two atoms of that metal, drawn at random from the perfect cell, and the difference is added to the initial-state shift. A defect's cell is aligned with the perfect one on the levels of the half of the atoms that lie furthest from the defect. The atoms described are any hydroxyl's O, the nearest metal to any H on metal and, where electrons are trapped, the nearby metal or pair of metals whose spheres gain most s electrons in r²SCAN. Beside an H, those must also match the metals that hold the electrons in our DFT code. If that leaves no O or no metal, the most changed one is added, which is that within 4 Å whose 1s level the defect moves most, up or down. In, Ga and Zn count as bonded to O within 2.65, 2.35 and 2.5 Å, and to H within 2.45, 2.2 and 2.25, and H to O within 1.3.", "film's_making": "The film is modelled by 8 cubic, periodic and stoichiometric cells of 180 atoms, with no surface and no hydrogen of their own. A learned potential cooled each from a melt, at 10 K/ps from 1,900 to 700 K, at no pressure. r²SCAN relaxed the cells to zero pressure, though a cube keeps a shear stress of about 1 GPa, and aged them: it put a vacancy (neutral, and +2) or a proton at each O, or a hydride beside each metal atom, relaxed, undid that and relaxed again, and kept any form that was over 0.04 eV lower with no O–O or metal–metal bond. A wider search can still find lower ones. A sputtered or ALD film isn't made so, and its structure may differ.", "known_errors": "An initial-state shift can have the wrong sign beside a defect: in our first 450 or so defects, r²SCAN's hole added 0.4 to 1.0 eV at a hydroxyl, and took 0.3 to 1.0 eV from a metal with trapped electrons, 0.2 ± 0.1 from a hydride's metal and 0.1 ± 0.2 from an O beside a vacancy. Beside a charged defect that was alone, with no free carriers, the shifts would be roughly 0.2 eV higher for each positive charge and lower for each negative one, which can be 100% of them, and that isn't added. The few drawn atoms leave the zero of the shifts with a hole unsure by about 0.04 eV, or 8% of a shift of 0.5 eV. In five defects' cells, a cutoff of 600 eV or four k-points moved r²SCAN's shifts by at most 0.01 eV, or 2% of their mean size. Between gases, such shifts were within about 5% of those of PySCF with all electrons, though each metal had only two or three gases. No larger cell was tried, and no second code has repeated a film.", "lab_check": "Against hydroxyls' measured O 1s shifts in eight crystalline hydroxides and oxyhydroxides, r²SCAN's were 14% (0.16 eV) off on average, mostly too small, which passes our bar of 25%. LAK's and HSE06's were 12% off. In amorphous InGaZnO₄, ZnGa₂O₄ and ZnAl₂O₄, seven separations of O 1s from a metal's line, less the same in that metal's own oxide, were 92% (0.23 eV) off in r²SCAN, which misses that bar, though the sources themselves scatter by 0.1 to 0.3 eV. The shifts of metal–metal bonds in GaSe and InSe had the right sign and were 33% too small, but are too few for a test. No shift at a vacancy or a hydride was checked.", "series": "XPS shifts: added H atoms in amorphous Ga₂O₃", "cell": {"name": "cell 1, site 80", "atoms_with_no_defect": "Ga72 O108", "side_Å": 12.95, "film's_density_g/cm³": 5.26}, "charge": "−1", "hydrogen_is": "H on metal", "atoms_within_4_Å_of_the_defect_or_described_below,_by_their_numbers_in_this_cell,_xyz_in_Å": "H 180: 0.00 0.00 0.00; Ga 18: -0.64 -0.94 -1.09; O 151: 0.61 2.34 -0.46; Ga 5: 0.80 -1.22 2.08; Ga 71: 2.29 -1.07 -0.45; O 170: 2.20 -0.23 1.32; O 164: 0.98 -2.33 0.54; O 82: 1.16 -1.16 -1.99; O 80: -1.84 -1.82 0.15; O 152: -1.61 0.49 -2.05; Ga 53: -0.63 2.08 -1.82; O 104: -0.65 -0.27 2.82; O 159: 3.12 0.37 -1.45; O 168: -1.02 -2.24 -2.46; O 88: 1.21 1.73 -2.90; Ga 25: 2.35 2.41 -1.47; Ga 42: 2.02 0.10 -3.17; Ga 22: 0.15 3.71 0.67; Ga 45: -1.57 -3.32 1.20; O 163: -3.83 0.42 -0.38; O 153: -2.96 1.08 2.38; Ga 13: -2.51 -0.83 2.99; Ga 57: -3.73 -1.43 0.06", "about_this_form": ["This form came from a search for H on metal, which usually isn't the lowest at this charge: in r²SCAN a hydroxyl beside a metal–metal bond is often lower.", "The film doesn't go back once this defect is undone, so its changes include a lasting rearrangement."], "atoms": [{"line": "O 1s of atom 170", "is": "the most changed O within 4 Å", "neighbours_(and_how_many_O_each_metal_has)": "Ga at 1.84 Å (4 O), Ga at 1.88 Å (4 O), Ga at 1.95 Å (5 O)", "from_the_defect_Å": 2.58, "in_the_perfect_film": "Ga at 1.86 Å (4 O), Ga at 1.87 Å (4 O), Ga at 1.90 Å (4 O)", "moved_from_there_Å": 0.15, "initial-state_shift_in_r²SCAN_eV": 0.2, "of_which_the_change_from_the_perfect_film_eV": -0.55, "shift_with_the_hole_eV": {"r²SCAN": 0.14, "LAK": 0.13, "HSE06": 0.14}}, {"line": "Ga 2p of atom 18", "is": "the nearest metal to an H on metal", "neighbours": "O at 1.92, 1.94, 1.98 and 2.02 Å; H at 1.58 Å; nearest metal Ga at 3.00 Å", "from_the_defect_Å": 1.58, "in_the_perfect_film": "O at 1.81, 1.83, 1.85 and 1.87 Å; nearest metal Ga at 3.08 Å", "moved_from_there_Å": 0.29, "initial-state_shift_in_r²SCAN_eV": -0.34, "of_which_the_change_from_the_perfect_film_eV": -0.49, "shift_with_the_hole_eV": {"r²SCAN": -0.47, "LAK": -0.45, "HSE06": -0.53}}], "other_atoms_within_4_Å": {"columns": "the atom (and its neighbours), its distance from the defect in Å, its initial-state shift in r²SCAN, and the change in that from the perfect film, in eV", "rows": ["O 151 (Ga3) 2.46 -0.51 -0.16", "Ga 5 (4 O) 2.54 0.32 0.05", "Ga 71 (5 O, was 4 O) 2.57 0.07 -0.25", "O 164 (Ga3) 2.58 0.10 -0.17", "O 82 (Ga4, was Ga3) 2.58 -0.46 -0.52", "O 80 (Ga3) 2.59 -0.19 -0.43", "O 152 (Ga3) 2.65 0.22 -0.51", "Ga 53 (5 O) 2.83 -0.31 -0.17", "O 104 (Ga3) 2.91 0.25 0.05", "O 159 (Ga4) 3.46 -0.40 -0.29", "O 168 (Ga3) 3.48 -0.06 -0.48", "O 88 (Ga4) 3.59 -0.34 -0.21", "Ga 25 (6 O) 3.67 -0.62 -0.14", "Ga 42 (5 O) 3.76 -0.32 -0.44", "Ga 22 (4 O) 3.77 -0.42 -0.07", "Ga 45 (4 O, was 5 O) 3.86 0.30 0.10", "O 163 (Ga3) 3.88 0.43 0.00", "O 153 (Ga3) 3.95 0.45 0.07", "Ga 13 (5 O) 3.99 0.25 0.13", "Ga 57 (5 O) 4.00 -0.20 -0.03"]}, "initial-state_shifts_in_r²SCAN_of_the_cell's_108_O": {"mean_change_from_the_perfect_film_of_the_12_within_4_Å_eV": -0.27, "greatest_eV": {"here": 0.75, "at_the_same_sites_in_the_perfect_film": 0.75}, "number_over_+0.8_eV": {"here": 0, "at_the_same_sites_in_the_perfect_film": 0}}, "rough_addition_to_the_shifts_beside_the_defect_if_it_were_alone,_with_no_background_or_free_carriers,_as_a_point_charge_in_the_film's_calculated_static_permittivity_eV": -0.23, "mean_seconds_for_one_hole_on_16_vCPUs,_with_the_last_two_starting_from_r²SCAN's_orbitals": {"the start in PBEsol": 625, "r²SCAN": 766, "LAK": 802, "HSE06": 2634}, "run_times": ["r²SCAN ground state, with core levels and field gradients, in VASP, 2 runs (180 to 181 atoms): 492 to 750 s each on 16 vCPUs (AMD EPYC, Intel Xeon).", "single points with a core hole in r²SCAN, then LAK, then HSE06, in VASP, 2 runs (181 atoms): 3,983 to 5,677 s each on 16 vCPUs (AMD EPYC).", "LAK ground state, with core levels and field gradients, in VASP (181 atoms): 898 s on 16 vCPUs (AMD EPYC).", "HSE06 ground state, with core levels and field gradients, in VASP (181 atoms): 5,162 s on 16 vCPUs (AMD EPYC)."]}